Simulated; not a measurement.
{"formula": "Sr3La4O9", "space_group": "Cc", "property": "surface energy and band edges", "of": {"face": "(0 0 1)", "terminations": ["Sr, with O at 0.33 Å, Sr at 0.66 Å and O at 1.25 Å beneath it as cut", "O, with La at 0.28 Å, O at 0.76 Å, O at 0.94 Å, La at 1.40 Å, O at 1.67 Å and La at 2.20 Å beneath it as cut"]}, "method": {"name": "r²SCAN on a slab", "program": "dft"}, "notes": ["The slab's two sides differ, so its energy and stress are their means, and any pair of numbers is in the order of the terminations.", "The slab is bare and stoichiometric. A learned potential (PET-OMat) chose its cut.", "The remaining notes are on the crystal's structure and ground state.", "The gap in r²SCAN is typically 20 to 30% too narrow, by our tests."], "caution": "Some of these results are doubtful; see the notes after them.", "values": {"mean_surface_energy_J_per_m2": null, "ionisation_energy_eV": null, "electron_affinity_eV": null}, "structure": {"cell": {"a": 11.781, "b": 7.293, "c": 13.427, "beta": 115.21}, "sites": [["Sr", "4a", 0, 0.0652, 0], ["Sr", "4a", 0.0964, 0.1603, 0.276], ["Sr", "4a", 0.1809, 0.4188, 0.9453], ["La", "4a", 0.0961, 0.3593, 0.6592], ["La", "4a", 0.3056, 0.1249, 0.5674], ["La", "4a", 0.3541, 0.3124, 0.225], ["La", "4a", 0.376, 0.1292, 0.863], ["O", "4a", 0.0643, 0.1377, 0.847], ["O", "4a", 0.0927, 0.2656, 0.4725], ["O", "4a", 0.1281, 0.3467, 0.1071], ["O", "4a", 0.1983, 0.0576, 0.682], ["O", "4a", 0.2924, 0.4299, 0.8196], ["O", "4a", 0.3316, 0.1756, 0.3971], ["O", "4a", 0.3696, 0.1863, 0.0443], ["O", "4a", 0.3823, 0.4195, 0.622], ["O", "4a", 0.481, 0.0244, 0.7516]], "relaxed_in": "r²SCAN", "starting_structure": "a calculated one from the Materials Project", "slab": {"atoms": 64, "thickness_A": 24.3, "surface_cell": {"a": 6.93, "b": 6.93, "gamma": 116.5}}}, "ground_state": {"method": "r²SCAN", "program": "dft", "energy_above_hull_meV_per_atom": 38, "magnetic_order": "none"}, "notes_on_the_results": {"notes": ["As cut, the slab has an electric field inside, from a polar cut or from charge that passes between its sides, and it wasn't relaxed. Another termination of this face needn't have one. Such a field tilts a slab's levels, and makes its energy depend on its thickness. So its figures are unreliable, and none is given as a value.", "The cut breaks 14.0 Sr–O (2.56 to 2.80 Å) and 9.3 La–O (2.46 to 2.58 Å) bonds per nm², besides 2.3 Sr–O (3.34 Å) contacts, for the two new faces together."], "on_the_method": {"known_error": "None applies, since it gives no value."}}, "run_times": {"this_property": ["The learned potential PET-OMat, first guess at the structure, which DFT may not use (32 atoms): 9 s on 4 vCPUs (AMD EPYC).", "The learned potential PET-OMat, screening and relaxations of candidate slabs, 6 runs: from 64 s (at most 128 atoms, 1 face) to 8.4 min (at most 128 atoms, 17 faces) on 16 vCPUs, summing to 21 min.", "r²SCAN single point, 31 runs: from 17 s (64 atoms, 12 k-points) to 13 min (128 atoms, 40 k-points, cell with vacuum) on 16 vCPUs, summing to 2.1 h.", "r²SCAN single point, 5 runs (32 atoms): from 23 s (24 k-points) to 71 s (30 k-points) on 4 vCPUs, summing to 3.0 min.", "r²SCAN single point, 3 runs (cell with vacuum): from 8.9 min (128 atoms, 40 k-points) to 17 min (192 atoms, 24 k-points) on 32 vCPUs (Intel Xeon), summing to 42 min.", "r²SCAN relaxation in a fixed cell, 6 runs (cell with vacuum): from 82 s (96 atoms, 3 k-points, 7 steps) to 5.7 min (160 atoms, 3 k-points, 8 steps) on 16 vCPUs (Intel Xeon), summing to 21 min.", "r²SCAN single point with band energies, 3 runs (bands at 17 k-points, cell with vacuum): from 9.2 min (160 atoms, 6 k-points) to 12 min (128 atoms, 15 k-points) on 16 vCPUs (Intel Xeon), summing to 32 min.", "r²SCAN single point with band energies (32 atoms, 15 k-points, bands at 1 k-point): 20 s on 4 vCPUs (Intel Xeon).", "HSE06 single point with band energies (32 atoms, 15 k-points, bands at 1 k-point): 32 s on 16 vCPUs (Intel Xeon).", "HSE06 single point, 2 runs (cell with vacuum): 3.6 min (96 atoms, 2 k-points) and 4.8 min (64 atoms, 6 k-points) on 16 vCPUs (Intel Xeon).", "Together these used 78 vCPU-hours.", "These runs were for 11 cuts of its faces together."]}}